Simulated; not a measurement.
{"property": "capture of carriers at a defect's level", "host": "4H-SiC", "formula": "SiC", "space_group": "P6_3mc", "defect": "Ge on a site of Si next to an interstitial O", "symbol": "Ge_Si–O_i", "level": "(-1/-2)", "lies_on": "the quasi-cubic site of Si", "method": "Every value is calculated by DFT, and not measured, in our plane-wave PAW DFT code. Each is under its method's name: the screened hybrid HSE06; DD-r²SCAN, which is r²SCAN with a share of 1/ε∞ = 0.151 of unscreened exact exchange; the middle-range hybrid HISS; or plain r²SCAN, whose gap is too narrow. The cell has 160 sites, on r²SCAN's lattice, with a shifted 2×2×2 k-mesh and smooth cutoffs centred on 510 eV (HSE06 and HISS) and 540 eV (DD-r²SCAN and r²SCAN). Each charge's start came from a search of many sites, shapes and spins in r²SCAN and HSE06, on an earlier build. HSE06 relaxed those starts. To find two states that a downhill path joins, one charge's structure is then given the other charge and relaxed. Each method relaxed both states at those spins, and followed each along the line through the minima, with closed shells kept unpolarised. Lower electronic states were searched for at both minima's structures, and not at the other points. The points take a looser SCF tolerance than the default, which moved a test's energy by under 0.2 meV. Where the carrier leaves its orbital on the defect, the difference of the two curves is extended as a straight line. Levels have Kumagai and Oba's correction (Phys. Rev. B 89, 195205), and count from that method's own band edges. The ions beyond the cell are added, as a second vibration that a point charge displaces, to the relaxation energies, Huang–Rhys factors, light, barriers and cross-sections. Cross-sections follow Alkauskas, Yan and Van de Walle (Phys. Rev. B 90, 075202), on each method's anharmonic curves. All take HSE06's electron–phonon coupling with the bands within 26 meV of the edge, uncorrected for the cell's charge, and a point charge's Sommerfeld factor at HSE06's harmonic mean mass. That analysis is by our own code. There is no spin–orbit coupling, dispersion term, vibrational entropy or narrowing of the gap by vibrations.", "lab_check": {"result": "This kind missed most of the marks that were set before it was compared with measurements. Only its levels passed. The figures are HSE06's, mostly for Si, Ge and GaN, and no gate oxide or silicon nitride was checked.", "levels": "Passed in HSE06 and DD-r²SCAN, and missed in the other two. 55 of 57 were found, and missed by 0.13 eV on average (10% of the gap), and by up to 0.67. DD-r²SCAN's missed by 0.13, HISS's by 0.18 and r²SCAN's by 0.28. Differences within a host missed by 0.14 eV, which is 90% of their mean size, though those over 0.2 eV had the right sign in 93% of pairs. The only three in oxides (Ga₂O₃ and ZnO) were all about 0.4 eV too shallow (34 to 71% of their depth). HSE06's gaps of GaN and AlN are 8% too narrow, and the other hybrids' 5 to 16% too wide. Oxides' gaps may be further off.", "relaxation_energies": "Missed. 20 were too large by 0.17 eV on average (53% of the measured mean), as an offset and not a factor, and the other hybrids' were larger still. In GaN about 0.07 eV of that comes from how the measured ones are defined. Changes within a host were good to 28%, and those over 0.1 eV had the right sign in 96% of pairs. Ten phonon energies were 37% too low, largely as they leave out the ions beyond the cell.", "light": "Missed. All 16 energies were too low, by 0.45 eV on average (17%; DD-r²SCAN's missed by 12% and HISS's by 11%) and by up to 1.3 in ZnO, though changes over 0.2 eV within a host all had the right sign. Ten widths in GaN were within 11% on average, but their order was unreliable.", "cross_sections": "Missed badly. 30 of 44 got a value. The 16 that release under three times their relaxation energy were off by a median factor of 10, and by up to 10⁵. The other 14 were off by a median factor of about 6,000, and by up to 10¹⁰ or more, nearly all too low, as were all 7 at attractive centres.", "barriers": "Missed. The cross-sections' own had a value for only 11, which missed by 0.02 eV on average, or as much as their size. Of the 16 classical barriers on the curves, 8 were under 0.1 eV, and the rest were 0.12 to 2.3 eV. So a high barrier or a small cross-section here doesn't show that the real capture is slow."}, "known_error": "A random sample, of 69 levels of 25 defects, was repeated in HSE06 in a cell about twice as large, at one k-point. In gaps over 2 eV the levels moved by 0.3% of the gap on average, the relaxation energies by 1.5% of their mean and the barriers by 5% of theirs. In narrower gaps those were 1.3%, 7% and 27%, the last mostly in a few cases. Cross-sections typically moved under twofold, but at worst by over 10⁵ (in Ge). By the later, fuller set of those repeats, about one in nine distances between the minima, and one in seven Huang–Rhys factors, moved by 10% or more. Searching 26 crossings in all coordinates changed their barriers by about 20% of their mean, and lowered 5 by over 0.1 eV. In a small cell, VASP's HSE06 repeated 172 sums of the two relaxation energies to 0.3% of their mean in the wider gaps, and to 0.5% in the narrower. In one more it ended in another electronic state, and was 55% higher. A barrier that rests on an extended curve is rough. Searching 61 defects again, with three times the random moves, found a lower state at 7 of their 183 stable charges (4%).", "definitions": "Q is the mass-weighted distance along the straight line from the higher charge's minimum (x = 0) to the lower's (x = 1). A charge's relaxation energy is its energy at the other's structure above its own minimum. Its phonon energy is from the cell's curvature along Q about that minimum, and its Huang–Rhys factor counts the phonons in its relaxation. A barrier on the curves is the least classical energy at which the two states meet, with the carrier at its band's edge. Tunnelling or a crossing off the line can make a real activation energy far lower, and a repulsive centre's field adds to it. Marcus's is (released − λ)²/4λ, for the mean relaxation energy λ, where the two are within twofold. A capture is inverted if it releases more than the final charge's relaxation energy. Light's energies are vertical ones, between the level and that band's edge. They're given where they lie in the gap and both charges keep the carrier on the defect, and don't show that it glows. A width is at half height, for a Gaussian. It takes one vibration along the line for all those in the cell, and so is narrower than they would give wherever soft and stiff ones both take part. A cross-section is for direct capture by many phonons alone, into one final structure, and is the coefficient over √(3kT/m), with the density-of-states mass. It leaves out capture through excited or hydrogen-like states, other vibrations, Auger capture and light, so a real one can be far larger. The carrier is taken to be in its band, though many oxides trap holes by themselves. A host's atom between the sites, with an empty site beside it, has sometimes just swung aside by about 1 Å, with its bonds whole. A small v is a vacancy.", "notes_with_values_in_HSE06_unless_they_name_another_method": ["Some of these results are doubtful; see the notes after them."], "band_gap_eV": {"HSE06": 3.14, "DD-r²SCAN": 3.5, "HISS": 3.68, "r²SCAN": 2.61}, "level_above_valence_band_eV": {"HSE06": 1.2, "DD-r²SCAN": 1.35, "HISS": 1.5, "r²SCAN": 0.9}, "distance_between_the_minima_u½Å": {"HSE06": 1.44, "DD-r²SCAN": 1.44, "HISS": 2.75, "r²SCAN": 1.33}, "longest_move_of_an_atom_Å": {"HSE06": 0.2, "DD-r²SCAN": 0.21, "HISS": 0.35, "r²SCAN": 0.18}, "part_of_each_relaxation_energy_from_ions_beyond_the_cell_eV": 0.09, "states": [{"charge": -1, "net_spin_μB": 1, "structure_in_HSE06": "One Ge lies on a 4-fold site of Si, with 4 C at 1.96 to 1.98 Å. One O lies between the sites, with 3 Si at 1.72 to 1.88 Å and 1 C at 2.06 Å. Those two atoms are 2.63 Å apart.", "relaxation_energy_eV": {"HSE06": 0.55, "DD-r²SCAN": 0.57, "HISS": 0.84, "r²SCAN": 0.38}, "phonon_energy_meV": {"HSE06": 52, "DD-r²SCAN": 53, "HISS": 33, "r²SCAN": 49}, "Huang_Rhys_factor": {"HSE06": 9.6, "DD-r²SCAN": 9.8, "HISS": 24.0, "r²SCAN": 6.6}}, {"charge": -2, "net_spin_μB": 0, "structure_in_HSE06": "One Ge lies on a 4-fold site of Si, with 4 C at 1.97 Å. One O lies between the sites, with 3 Si at 1.72 Å. Those two atoms are 2.67 Å apart.", "relaxation_energy_eV": {"HSE06": 1.02, "DD-r²SCAN": 1.05, "HISS": 1.93, "r²SCAN": 0.86}, "phonon_energy_meV": {"HSE06": 63, "DD-r²SCAN": 64, "HISS": 63, "r²SCAN": 62}, "Huang_Rhys_factor": {"HSE06": 15.0, "DD-r²SCAN": 16.0, "HISS": 30.0, "r²SCAN": 13.0}}], "electron_capture": {"reaction": "Ge_Si–O_i(-1) + e⁻ → Ge_Si–O_i(-2)", "centre": "repulsive", "energy_released_eV": {"HSE06": 1.94, "DD-r²SCAN": 2.16, "HISS": 2.18, "r²SCAN": 1.71}, "barrier_rests_on_an_extended_curve_in": "DD-r²SCAN", "barrier_on_the_curves_eV": {"HISS": 0.01}, "Marcus's_barrier_eV": {"HSE06": 0.43, "DD-r²SCAN": 0.56}, "emitted_light_eV": {"HSE06": 0.93, "DD-r²SCAN": 1.11, "HISS": 0.25, "r²SCAN": 0.85}, "its_width_at_0_K_eV": {"HSE06": 0.64, "DD-r²SCAN": 0.65, "r²SCAN": 0.6}, "absorbed_light_that_frees_the_carrier_eV": {"HSE06": 2.5, "DD-r²SCAN": 2.73, "HISS": 3.03, "r²SCAN": 2.09}, "direct_multiphonon_cross_section_at_300_K_cm²": {"HSE06": 5.6e-19, "DD-r²SCAN": 1.4e-19, "r²SCAN": 6.5e-19}, "its_range_among_the_hybrids_in_decades": 0.6, "in_HSE06": {"coupling_eV_per_u½Å": 0.026, "coupling_taken_at": "Ge_Si–O_i(-2)", "Sommerfeld_factor_at_300_K": 0.014, "coefficient_at_300_K_cm³_per_s": 1.1e-11, "cross_section_cm²": {"150 K": 9e-20, "450 K": 1.8e-18}, "its_activation_energy_near_300_K_eV": 0.07}}, "hole_capture": {"reaction": "Ge_Si–O_i(-2) + h⁺ → Ge_Si–O_i(-1)", "centre": "attractive", "energy_released_eV": {"HSE06": 1.2, "DD-r²SCAN": 1.35, "HISS": 1.5, "r²SCAN": 0.9}, "barrier_on_the_curves_eV": {"HSE06": "not found, as the level stops moving", "DD-r²SCAN": "not found, as the level stops moving", "HISS": "not found, as the level stops moving", "r²SCAN": "not found, as the level stops moving"}, "Marcus's_barrier_eV": {"HSE06": 0.05, "DD-r²SCAN": 0.09}, "emitted_light_eV": {"HSE06": 0.64, "DD-r²SCAN": 0.77, "HISS": 0.65, "r²SCAN": 0.52}, "its_width_at_0_K_eV": {"HSE06": 0.3, "DD-r²SCAN": 0.29, "r²SCAN": 0.27}, "absorbed_light_that_frees_the_carrier_eV": {"HSE06": 2.21, "DD-r²SCAN": 2.39, "HISS": 3.43, "r²SCAN": 1.76}, "no_cross_section": "The curves give none."}, "agreement_between_methods": {"the_level_lies": {"in the gap's lower half": "HSE06, DD-r²SCAN, HISS and r²SCAN"}, "the_electron's_capture_is": {"inverted": "HSE06, DD-r²SCAN, HISS and r²SCAN"}, "the_hole's_capture_is": {"inverted": "HSE06, DD-r²SCAN, HISS and r²SCAN"}, "range_of_λ_among_the_hybrids_as_percent_of_its_mean": 61}, "atoms_in_HSE06": {"orbital_that_takes_the_carrier": "By Löwdin's projections at x = 0.5 and one k-point, which can make like atoms differ, it has 31% on C5 (mostly p), 28% on O1 (mostly p) and 6% on C8 (mostly p), and 6% on the half of the atoms that is furthest from the defect.", "bonds_and_near_distances_that_change_most_Å_from_-1_to_-2": ["O1–C5 2.06 → 2.28", "Si3–O1 1.879 → 1.724", "Si1–C5 2.038 → 1.958", "Si2–C5 2.034 → 1.954", "Si2–C9 1.919 → 1.988", "Si1–C10 1.920 → 1.987", "C8–Si4 1.872 → 1.830"], "columns": "atom | place at x = 0, in Å from the defect's middle | move to x = 1, in Å | moments at x = 0 and 1, in μB | Bader charges likewise", "nearest_atoms": ["O1 | 0.68 -0.39 -1.06 | 0.15 -0.09 0.10 | 0.29 0.00 | -1.54 -1.76", "Ge1 | -0.68 0.39 1.06 | -0.01 0.00 0.00 | 0.00 0.00 | 1.60 1.59", "Si1 | 0.91 1.27 -1.44 | -0.06 -0.10 -0.01 | 0.04 0.00 | 2.90 2.90", "Si2 | -0.65 -1.42 -1.44 | 0.06 0.10 -0.01 | 0.04 0.00 | 2.90 2.91", "Si3 | 2.27 -1.31 -1.49 | 0.00 0.00 0.04 | 0.01 0.00 | 2.87 2.90", "C1 | -2.29 1.32 0.42 | -0.01 0.00 -0.02 | 0.00 0.00 | -2.57 -2.57", "C2 | -0.70 0.40 3.02 | 0.00 0.00 0.00 | 0.00 0.00 | -2.58 -2.59", "C3 | -0.77 -1.49 0.47 | 0.01 0.01 0.00 | 0.00 0.00 | -2.51 -2.50", "C4 | 0.91 1.41 0.47 | -0.01 -0.01 0.00 | 0.00 0.00 | -2.51 -2.50", "C5 | -0.81 0.46 -2.19 | -0.02 0.01 0.00 | 0.32 0.00 | -2.38 -2.82", "C6 | 0.84 -2.41 -2.17 | 0.00 0.00 -0.02 | 0.00 0.00 | -2.83 -2.83", "C7 | 2.51 0.48 -2.17 | 0.00 -0.01 -0.02 | 0.00 0.00 | -2.83 -2.83", "C8 | 2.38 -1.37 0.45 | 0.07 -0.04 0.05 | 0.03 0.00 | -2.79 -2.81", "C9 | -2.24 -2.27 -2.10 | 0.01 0.02 0.00 | 0.01 0.00 | -2.85 -2.84", "C10 | 0.85 3.08 -2.10 | -0.01 -0.02 0.00 | 0.01 0.00 | -2.85 -2.84", "Si4 | 3.91 -2.25 1.05 | 0.03 -0.02 0.03 | 0.01 0.00 | 2.86 2.87"]}, "curves_in_HSE06": {"columns": "x | Q in u½Å | the cell's energy in eV above its own minimum, of Ge_Si–O_i(-1) | of Ge_Si–O_i(-2). Brackets mark a point that the curve leaves out, as one charge's electrons are changing their state there or before it, and a dash one that wasn't obtained.", "points": ["-2.13 | -3.06 | 2.035 | –", "-1.40 | -2.02 | 1.334 | (4.091)", "-0.92 | -1.32 | 0.600 | (3.056)", "-0.47 | -0.67 | 0.156 | 1.924", "0.00 | 0.00 | 0.000 | 0.926", "0.25 | 0.36 | 0.041 | 0.529", "0.50 | 0.72 | 0.154 | 0.238", "0.75 | 1.08 | 0.313 | 0.060", "1.00 | 1.44 | 0.463 | 0.000", "1.38 | 1.99 | 0.750 | 0.146", "1.77 | 2.55 | (1.274) | 0.609", "2.16 | 3.11 | – | 1.412", "2.56 | 3.68 | – | 2.615"]}, "host_crystal": {"primitive_cell_Å": ["3.0779 0.0000 0.0000", "-1.5390 2.6655 0.0000", "0.0000 0.0000 10.0772"], "supercell_matrix": [[0, 4, 0], [2, -1, -1], [-5, -2, 0]], "nearest_image_Å": 12.3, "means_over_directions_in_r²SCAN": {"optical_permittivity": 6.64, "static_permittivity": 10.0, "mean_longitudinal_optical_phonon_meV": 121}, "masses_of_one_band_and_valley_in_HSE06": {"electron": {"density_of_states": 0.35, "harmonic_mean": 0.34}, "hole": {"density_of_states": 1.6, "harmonic_mean": 0.68}}}, "notes_on_the_results": {"notes_with_values_in_HSE06_unless_they_name_another_method": ["This Ge_Si–O_i(-1) lies 0.46 eV above the lowest that was found at that charge, and so is metastable. The level between the two charges' lowest states is at 1.65 eV from the valence band's edge.", "Ge_Si–O_i(-1) is never the lowest charge (a negative U), by at least 0.84 eV: 0 and -2 are equal at 2.50 eV from the valence band's edge.", "In the search for starts this pair at -1 and -2 lay above its separated parts at every Fermi level, so there it isn't bound, and would last only while they can't move.", "In HSE06, DD-r²SCAN, HISS and r²SCAN the level stops moving along the line before it reaches the valence band. An excited state, which an extended curve may follow, or other motions could still take it there, so this doesn't show that holes are captured slowly.", "In HISS an atom ended over 0.25 Å from its start, so the values are for another structure than HSE06's.", "In HISS the carrier changes its orbital on the defect between the minima. The curves keep to one orbital, so barriers beyond that change are less sure."]}, "run_times": ["HSE06 relaxation and search for lower electronic states in our DFT code, 4 runs (161 atoms): 26 to 43 s each on one H100.", "HSE06 in our DFT code: both charges' relaxations, the points of both curves, and the searches for lower electronic states (161 atoms): 237 s on one H100.", "HSE06 relaxation of the perfect supercell, and band edges in the primitive cell, in our DFT code (160 atoms): 17 s on one H200.", "HSE06 electron–phonon couplings with the band edges in our DFT code (161 atoms): 141 s on one H100.", "DD-r²SCAN in our DFT code: both charges' relaxations, the points of both curves, and the searches for lower electronic states (161 atoms): 288 s on one H100.", "DD-r²SCAN relaxation of the perfect supercell, and band edges in the primitive cell, in our DFT code (160 atoms): 22 s on one H200.", "HISS in our DFT code: both charges' relaxations, the points of both curves, and the searches for lower electronic states (161 atoms): 331 s on one H100.", "HISS relaxation of the perfect supercell, and band edges in the primitive cell, in our DFT code (160 atoms): 24 s on one H200.", "r²SCAN in our DFT code: both charges' relaxations, the points of both curves, and the searches for lower electronic states (161 atoms): 1,295 s on 32 vCPUs (AMD EPYC 9755).", "r²SCAN relaxation of the perfect supercell, and band edges in the primitive cell, in our DFT code (160 atoms): 27 s on 32 vCPUs (AMD EPYC)."]}